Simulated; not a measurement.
{"formula": "Y2ScNi9", "space_group": "R-3m", "property": "Bader charges", "method": {"name": "r²SCAN, with Bader's analysis of the density", "program": "our DFT code", "known_error": "In our tests on over 100 crystals, our DFT code's and VASP's mean charges of an element differed by 0.01 e in the median, and by about 0.3 e at most, in perchlorates, where our DFT code's match a calculation with all the electrons."}, "notes": ["Sites are numbered by element in the order of the structure's list, and are given only where an element's atoms differ by 0.05 e or more.", "A Bader charge is not an oxidation state: in a salt it's usually smaller, and in an alloy it also counts how the atoms share the space.", "Our own script averages the atoms' charges, and gives any maximum of the density on a bond between two like atoms of a non-metal or metalloid to those atoms.", "Electrons between the atoms, as in an electride, count as an atom's unless the density has a maximum there."], "caution": "The crystal's structure or ground state is in some doubt; see the notes after the results.", "structure": {"cell": {"a": 4.869, "c": 24.111}, "sites": [["Y", "6c", 0, 0, 0.1371], ["Sc", "3a", 0, 0, 0], ["Ni", "3b", 0, 0, 0.5], ["Ni", "6c", 0, 0, 0.3333], ["Ni", "18h", 0.1662, 0.8338, 0.2531]], "relaxed_in": "r²SCAN", "starting_structure": "a calculated one from the Alexandria database"}, "values": {"mean_charges_e": {"Y": 1.52, "Sc": 1.64, "Ni": -0.52}, "charges_of_unlike_sites_e": {"Ni1": -0.71, "Ni2": -0.35, "Ni3": -0.54}, "mean_basin_volumes_Å3": {"Y": 14.2, "Sc": 11.2, "Ni": 13.9}}, "ground_state": {"method": "r²SCAN", "program": "our DFT code", "energy_above_hull_meV_per_atom": 47, "magnetic_order": "ferromagnetic", "kind_of_order_is_decided_in_this_method": false}, "notes_on_the_results": {"notes": ["The remaining notes are on the crystal's structure and ground state.", "The magnetic order is undecided, since the lowest states are too close to rank with confidence. DFT often gives a metal weak moments that the real one lacks, so this one's may not be real."]}, "run_times": {"this_property": ["Our DFT code, r²SCAN single point with Bader charges (12 atoms, 578 k-points, spin-polarised): 42 s on 16 vCPUs (Intel Xeon)."]}}